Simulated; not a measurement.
{"formula": "InTaO4", "space_group": "I4_1md", "property": "effective masses", "method": {"name": "r²SCAN without spin–orbit coupling or phonons, as the bare bands' conductivity masses, averaged over each edge's carriers at 300 K", "program": "The DFT code and BoltzTraP2 26.3.1", "known_error": "In our tests against HSE06 with spin–orbit coupling, r²SCAN's mean masses were 8% off for the electrons of 12 semiconductors and 13% off for the holes of nine, which were mostly too light."}, "notes": ["A carrier's mass is the harmonic mean over directions.", "The distance to the next band is the least at one k-point, among the states within 0.1 eV of the edge.", "The remaining notes are on the crystal's structure and ground state.", "In a wide-gap oxide of Ti, V, Nb, Ta, Mo or W, the gap in r²SCAN is typically 0 to 15% below the measured edge of absorption, by our tests."], "caution": "The crystal's structure or ground state is in some doubt; see the notes after the results.", "values": {"electron_mass_mₑ": 0.81, "electron_masses_by_direction_mₑ": {"in the ab plane": 1.1, "along c": 0.56}, "electron_density_of_states_mass_mₑ": 0.83, "effective_density_of_conduction_states_at_300_K_per_cm3": 1.9e+19, "conduction_bottom_at": "Γ", "distance_to_the_next_conduction_band_eV": 0.62, "hole_mass_mₑ": 2.2, "hole_masses_by_direction_mₑ": {"in the ab plane": 1.9, "along c": 3.0}, "hole_density_of_states_mass_mₑ": 2.1, "effective_density_of_valence_states_at_300_K_per_cm3": 7.9e+19, "valence_top_at": "Γ", "distance_to_the_next_valence_band_eV": 0.31}, "structure": {"cell": {"a": 6.779, "c": 6.429}, "sites": [["In", "4a", 0, 0, 0], ["Ta", "4a", 0, 0, 0.4913], ["O", "8b", 0, 0.1941, 0.2743], ["O", "8b", 0, 0.1989, 0.7317]], "relaxed_in": "r²SCAN", "starting_structure": "a calculated one from the Alexandria database"}, "ground_state": {"method": "r²SCAN", "program": "dft", "energy_above_hull_meV_per_atom": 64, "magnetic_order": "none"}, "notes_on_the_results": {"notes": ["The remaining notes are on the crystal's structure and ground state.", "The crystal lies 64 meV per atom above another structure of this formula, a measured one (COD 4329321) in space group P2/c."]}, "run_times": {"this_property": ["r²SCAN single point with band energies, 3 runs (12 atoms, 4×4×4 k-mesh): from 11 s (bands at 40 k-points) to 19 s (bands at 104 k-points) on 4 vCPUs (AMD EPYC), summing to 45 s.", "r²SCAN single point with band energies, 2 runs (12 atoms, 4×4×4 k-mesh, bands at 320 k-points): 11 to 12 s each on 16 vCPUs (AMD EPYC).", "BoltzTraP2, band interpolation and Boltzmann transport (12 atoms, 4 bands, 185 irreducible k-points): 7 s on 4 vCPUs (AMD EPYC).", "Together these used 9.6 vCPU-minutes."]}}